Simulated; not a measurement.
{"formula": "Sb2Te", "space_group": "P-3m1", "property": "core-level shift in X-ray photoemission", "of": {"line": "Sb 3d", "reference": "antimony, in space group 166"}, "method": {"name": "r²SCAN without spin–orbit coupling, with a core electron lifted to the Fermi level on one atom in a supercell of 81 atoms, and the valence electrons relaxed (ΔSCF). Our own script subtracts the reference crystal's result", "program": "VASP 6.6.1", "known_error": "In our tests on 43 lines of metals it missed the measured shifts by 0.3 eV on average, and Pd's and Pt's in intermetallics were about 0.6 too high."}, "notes": ["The sites of Sb are numbered as the structure lists them, and a value without a site is the mean over its atoms.", "A positive shift is a higher binding energy than the reference's. The initial-state part is from the level's depth in the ground state, and the screening part is positive where the hole is screened less well than in the reference. Satellites, vibrations and surfaces are left out.", "The level's depth is from the crystal's own cell, and the screening part from two runs of the supercell with the same settings, with the hole and without. There the hole's atom is a species of its own, and the others may have softer PAW files.", "The reference was calculated at its measured structure."], "caution": "The crystal's structure or ground state is in some doubt; see the notes after the results.", "values": {"binding_energy_from_the_fermi_level_eV": 528.43, "binding_energy_shift_eV": 0.23, "initial_state_part_eV": 0.1, "screening_part_eV": 0.13, "binding_energy_from_the_fermi_level_by_site_eV": {"Sb1": 528.2, "Sb2": 528.83, "Sb3": 528.26}, "binding_energy_shift_by_site_eV": {"Sb1": 0.0, "Sb2": 0.63, "Sb3": 0.06}, "initial_state_part_by_site_eV": {"Sb1": -0.15, "Sb2": 0.55, "Sb3": -0.12}, "screening_part_by_site_eV": {"Sb1": 0.14, "Sb2": 0.08, "Sb3": 0.18}, "counted_from": "the Fermi level", "reference_counted_from": "the Fermi level"}, "structure": {"cell": {"a": 4.31, "c": 17.788}, "sites": [["Sb", "2c", 0, 0, 0.3489], ["Sb", "2d", "1/3", "2/3", 0.11], ["Sb", "2d", "1/3", "2/3", 0.4344], ["Te", "1a", 0, 0, 0], ["Te", "2d", "1/3", "2/3", 0.7948]], "relaxed_in": "r²SCAN+rVV10", "starting_structure": "a calculated one from the Materials Project"}, "ground_state": {"method": "r²SCAN+rVV10", "program": "our DFT code", "energy_above_hull_meV_per_atom": 5, "magnetic_order": "none"}, "notes_on_the_results": {"notes": ["The remaining notes are on the crystal's structure and ground state.", "The ground state's bands, in r²SCAN+rVV10, touch or overlap only slightly, and that functional can close a real gap."]}, "run_times": {"this_property": ["VASP, r²SCAN ground state with its core levels, 2 runs: 48 s (2 atoms, 3,584 k-points) and 3.1 min (9 atoms, 441 k-points) on 16 vCPUs (AMD EPYC).", "VASP, r²SCAN ΔSCF core-level binding energy from a ground state and a core-hole run, 4 runs: from 2.2 min (32 atoms, 3×3×3 k-mesh) to 22 min (81 atoms, 18 k-points) on 16 vCPUs (AMD EPYC), summing to 58 min.", "Together these used 17 vCPU-hours.", "Its runs, timed or not, include those on its reference."]}}